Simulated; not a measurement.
{"fragment": "Ru(EtCp)2", "formula": "RuC14H18", "abbreviations": {"EtCp": "ethylcyclopentadienyl, C7H9"}, "face": "CsCl-type RuSi(110)", "about": "Part of a network of reactions for the thermal atomic layer deposition of RuSi on itself. The slab was cut from the crystal at rev-vdW-DF2's lattice (a = 2.931 Å), and is 6.3 Å thick, with its lowest 50% of atoms held and Ru and Si outermost. In rev-vdW-DF2 it had the lowest surface energy of 8 endings of 5 low-index faces that aren't polar, each in its smallest cell, at chemical potentials midway between those of the film's equilibria with its two neighbouring solids. In rev-vdW-DF2's tests of this slab with Cl, CO and an adatom, a finer k-mesh than the energies' moved an energy of adsorption by up to 0.03 eV (1.5%), a wider cell (where the site was the same) by 0.02 eV (1.1%), and more held layers by 0.04 eV (2.2%), where the percentages are of those energies' mean size. The film is taken to be this form of the crystal, though it may grow in another, or be amorphous.", "method": "Plane-wave PAW DFT. rev-vdW-DF2 made the structures and vibrations, from starts that learned potentials proposed, and r²SCAN+rVV10, optB88-vdW and RPBE are single points on those structures. optB88-vdW is close kin to rev-vdW-DF2, so their agreement shows little, and RPBE has no dispersion, so it binds large fragments too weakly. A star marks what is adsorbed. Each fragment is alone in its cell on a clean face, where a film that grows is crowded and rough. Energies are electronic, with no zero-point energy unless they say so. The slab is Ru56Si56, with its lowest 56 atoms held, in a cell of 1.70 nm² by 27.5 Å, with a dipole correction. Its k-mesh is 2×2 shifted for structures and 3×3 for energies, which are extrapolated from a Gaussian smearing of 0.2 eV. Each energy had a search for lower electronic states. rev-vdW-DF2's also tested for a magnet, and the other methods have spin only where it found one. Free molecules and solids were relaxed in rev-vdW-DF2 too, in cells and meshes of their own, and each method has one cutoff for them and the slab. Atoms count as bonded within 1.22 times the sum of their covalent radii plus 0.1 Å, and hollows of different stacking aren't told apart. Wavenumbers are with the slab held still, so by the reduced mass the stretch of a bond to one of its atoms is too low, by up to about half where that atom is much the lighter.", "search": "The learned potential PET-MAD relaxed 112 starts, which were made by bringing the free molecule down onto the face, so a form that lies behind a barrier isn't among them. It then tried 96 changes to the lowest. Another learned potential relaxed 144 more starts. DFT relaxed 4 of the proposed structures. Its metal stayed off the slab. ", "known_errors": ["Against 9 binding energies of H, O and small molecules on Ru, Rh and Ir, derived from measurements, the mean absolute error was 0.33 eV (29% of the mean size) in rev-vdW-DF2, 0.49 (43%) in r²SCAN+rVV10, 0.33 (29%) in optB88-vdW and 0.29 (25%) in RPBE. In rev-vdW-DF2, all of them were too strong. RPBE's error is mostly that of NH₃ and two alkanes, which it binds too weakly or not at all. In rev-vdW-DF2, 7 differences between them of over 0.2 eV (0.61 on average) were 25% off, and 100% had the right sign. So rev-vdW-DF2 missed our pass mark (0.2 eV and 25%, with differences under 50% off and 85% right in sign). Trends between faces are barely tested. No measured case had a halogen, a precursor or a large ligand, or was on Mo or a compound.", "In all 26 whole reactions that were checked against tabulated enthalpies (of metal halides, carbonyls and RuO₄), all four methods put the way from the gaseous precursor to the film too far uphill, by a mean 1.6 to 1.9 eV a molecule (47% to 57% of the mean size). Their spread doesn't show this error, and how it's shared among the steps is unknown.", "A random 75 early fragments were searched again, about three times as hard and from another seed. In rev-vdW-DF2 that found a state over 0.1 eV lower (3% of a mean formation energy) in 6 of them, by at most 0.8 eV. The larger ones among them had had about 50 to 65 starts on PET-MAD, where later ones have 112."], "adsorption_energy_eV": {"reaction": "Ru(EtCp)2(g) → Ru(EtCp)2*", "rev-vdW-DF2": -0.9, "r²SCAN+rVV10": -1.07, "optB88-vdW": -1.03, "RPBE": 0.54, "range": "1.61 eV, 182% of their mean size (0.17 eV without RPBE)", "signs": "differ, but only by RPBE's"}, "formation_energy_eV": {"reaction": "Ru(solid) + 14 CH4(g) → Ru(EtCp)2* + 19 H2(g)", "rev-vdW-DF2": 13.22, "r²SCAN+rVV10": 14.78, "optB88-vdW": 13.08, "RPBE": 16.53, "range": "3.45 eV, 24% of their mean size (1.70 eV without RPBE)", "signs": "agree"}, "desorption": {"about": "Whole, by detailed balance with an ideal gas, assuming that every collision sticks with no barrier, on 15 sites a nm². It may react sooner. The adsorbate's atoms vibrate harmonically on a rigid slab, with imaginary modes and those under 50 cm⁻¹ raised to that, which understates the entropy of what is loosely bound.", "°C": [200, 300, 400], "rev-vdW-DF2_zero_point_change_on_adsorbing_eV": -0.01, "free_energy_of_adsorption_at_10_Pa_eV": {"rev-vdW-DF2": [0.45, 0.72, 0.99], "r²SCAN+rVV10": [0.28, 0.55, 0.82], "optB88-vdW": [0.32, 0.59, 0.86]}, "log10_rate_constant_per_s": {"rev-vdW-DF2": [8.4, 10.0, 11.0], "r²SCAN+rVV10": [6.7, 8.5, 9.8], "optB88-vdW": [7.1, 8.9, 10.1], "range": [1.7, 1.5, 1.2]}, "unbound_at_this_structure_or_too_weakly_bound_for_a_rate_in": ["RPBE"]}, "in_rev-vdW-DF2": {"bonded": "C to 1 Ru", "bonds_to_the_slab_Å": {"C12–Ru(s)": [2.52]}, "own_bonds_Å": {"C2–C6": 1.53, "Ru1–C9": 2.21, "C6–C9": 1.5, "Ru1–C10": 2.16, "C9–C10": 1.44, "Ru1–C12": 2.2, "C10–C12": 1.46, "Ru1–C14": 2.18, "C12–C14": 1.45, "Ru1–C16": 2.21, "C9–C16": 1.44, "C14–C16": 1.43, "C18–C22": 1.53, "Ru1–C25": 2.19, "C22–C25": 1.5, "Ru1–C26": 2.18, "C25–C26": 1.44, "Ru1–C28": 2.18, "C26–C28": 1.43, "Ru1–C30": 2.18, "C28–C30": 1.44, "Ru1–C32": 2.19, "C25–C32": 1.44, "C30–C32": 1.43}, "bader_charge_e": 0.08, "bader_charges_e": {"Ru1": 0.62, "C2": 0.03, "C6": 0.07, "C9": -0.08, "C10": -0.14, "C12": -0.21, "C14": -0.12, "C16": -0.1, "C18": 0.03, "C22": 0.07, "C25": -0.08, "C26": -0.11, "C28": -0.1, "C30": -0.1, "C32": -0.11}, "work_function_eV": {"clean": 5.13, "with_it": 4.28}, "d_band_centre_of_the_bonded_atoms_when_clean_eV": -1.32, "largest_move_of_a_slab_atom_Å": 0.09, "wavenumbers_cm-1": "18 24 33 44 46 56 65 86 90 105 130 161 177 218 233 247 277 335 357 385 405 410 433 434 465 555 573 585 596 619 625 707 764 766 788 803 808 812 819 825 840 857 871 889 890 965 967 984 1009 1010 1028 1031 1039 1041 1044 1056 1058 1182 1191 1193 1215 1243 1248 1291 1300 1322 1335 1348 1356 1357 1365 1368 1382 1414 1423 1435 1437 1447 1449 1454 1456 2845 2908 2932 2941 2950 2952 2996 3005 3011 3014 3044 3068 3121 3127 3131 3135 3140 3148", "poses_and_their_eV_above_it_on_the_structures_mesh": [["C to 1 Ru", 0.0], ["no bond to the slab", 0.06]], "structure_Å": "Ru1 0.00 0.00 4.61; C2 1.84 3.36 3.96; H3 2.13 2.73 4.82; H4 2.08 4.41 4.20; H5 2.45 3.07 3.10; C6 0.35 3.21 3.66; H7 0.09 3.85 2.79; H8 -0.26 3.58 4.51; C9 -0.08 1.81 3.34; C10 0.72 0.79 2.73; H11 1.78 0.86 2.49; C12 -0.14 -0.35 2.44; H13 0.22 -1.36 2.21; C14 -1.45 -0.05 2.99; H15 -2.31 -0.71 2.95; C16 -1.41 1.28 3.49; H17 -2.25 1.82 3.92; C18 2.71 -2.61 4.05; H19 3.06 -3.55 3.59; H20 2.39 -1.94 3.24; H21 3.57 -2.15 4.56; C22 1.56 -2.88 5.03; H23 1.92 -3.55 5.83; H24 0.75 -3.43 4.51; C25 0.97 -1.66 5.67; C26 -0.39 -1.53 6.12; H27 -1.16 -2.29 6.03; C28 -0.55 -0.23 6.70; H29 -1.46 0.17 7.14; C30 0.71 0.45 6.62; H31 0.92 1.45 6.98; C32 1.64 -0.43 5.98; H33 2.68 -0.21 5.77; Ru(s) -0.26 -0.46 -0.07"}, "run_times": ["a search for a fragment's poses with the learned potential PET-MAD (145 atoms): 1,181 s on 16 vCPUs (AMD EPYC).", "relaxations with a learned potential, and not DFT (145 atoms): 36 s on one shared H100.", "rev-vdW-DF2 relaxation of a slab, 5 runs (112 to 145 atoms): 51 to 1,498 s each on 16 vCPUs (AMD EPYC, Intel Xeon).", "rev-vdW-DF2 single point on a slab, with a search for lower electronic states, 3 runs (112 to 145 atoms): 35 to 1,391 s each on 16 vCPUs (AMD EPYC, Intel Xeon).", "r²SCAN+rVV10 single point on a slab, with a search for lower electronic states, 2 runs (112 to 145 atoms): 280 to 582 s each on 16 vCPUs (AMD EPYC, Intel Xeon).", "optB88-vdW single point on a slab, with a search for lower electronic states, 2 runs (112 to 145 atoms): 97 to 98 s each on 16 vCPUs (AMD EPYC).", "RPBE single point on a slab, with a search for lower electronic states, 2 runs (112 to 145 atoms): 56 to 72 s each on 16 vCPUs (AMD EPYC).", "a run of the DFT code that needed more memory (145 atoms): 622 s on 16 vCPUs (AMD EPYC).", "rev-vdW-DF2 single point on a slab, with a search for lower electronic states (145 atoms): 226 s on 32 vCPUs (AMD EPYC).", "rev-vdW-DF2 force constants of an adsorbate by finite differences in the DFT code, 6 runs (145 atoms): 784 to 3,094 s each on 16 vCPUs (AMD EPYC, Intel Xeon)."]}